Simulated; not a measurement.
{"formula": "Ti4CSb2P", "space_group": "P-3m1", "property": "Mössbauer parameters", "of": {"nucleus": "121Sb"}, "method": {"name": "r²SCAN", "program": "dft", "known_error": "In our tests its isomer shifts missed 16 measured ones by 0.5 mm/s on average, and its quadrupole couplings missed 83 measured ones of various elements, three of them Sb's, by 10% in the median."}, "notes": ["The parameters are for atoms at rest. Velocities are for the γ ray of 37.13 keV. The coupling is eQVzz, for the ground level's tabulated quadrupole moment Q of −543 mb (Stone, IAEA, INDC(NDS)-0833, 2021).", "The isomer shift is against InSb, from the density at the nucleus by a straight line that is fitted to the measured shifts of 16 sites. In our tests that line put InSb itself at +0.47 mm/s, and not at zero. How well it ranks similar crystals hasn't been tested.", "Spin–orbit coupling is left out, which can move the gradients at and beside Sb. In our tests it moved some heavy elements' by next to nothing, and Bi's in Bi₂Se₃ by over half."], "values": {"sites": {"Sb": {"isomer_shift_mm_per_s": 0.51, "quadrupole_coupling_mm_per_s": 8.44, "Vzz_1e21_V_per_m2": -19.3, "asymmetry": 0, "Vzz_axis": "along c"}}}, "structure": {"cell": {"a": 3.408, "c": 13.032}, "sites": [["Ti", "2d", "1/3", "2/3", 0.0807], ["Ti", "2d", "1/3", "2/3", 0.395], ["C", "1a", 0, 0, 0], ["Sb", "2d", "1/3", "2/3", 0.759], ["P", "1b", 0, 0, 0.5]], "relaxed_in": "r²SCAN", "starting_structure": "a calculated one from the Open Quantum Materials Database"}, "ground_state": {"method": "r²SCAN", "program": "dft", "energy_above_hull_meV_per_atom": 85, "magnetic_order": "none"}, "notes_on_the_results": {"notes": ["By Löwdin's projections, Sb's valence shell holds 1.62 s and 3.66 p electrons, of which the p orbital along the axis of Vzz holds 1.36 electrons, and the two across it 1.15 each on average. These counts move charge from anions to cations, so they compare only between sites with like neighbours, and to about 0.03 electron. In our tests such counts followed large changes of a gradient, but not always those of about 10%. In a few test crystals an s electron was worth about −19 mm/s of shift, and a p electron +1."]}, "run_times": {"this_property": ["r²SCAN single point with electric field gradients, 2 runs (8 atoms): 9 s (1,805 k-points) and 19 s (3,888 k-points) on 16 vCPUs (AMD EPYC).", "r²SCAN single point (8 atoms, 900 k-points): 23 s on 4 vCPUs (AMD EPYC).", "Together these used 9.0 vCPU-minutes."]}}